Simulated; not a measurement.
{"property": "core-level binding energies and their shifts (XPS)", "surface": "Si(100)-(2×1), with one Cl on each dimer atom", "species": "Cl2 (chlorine), after a reaction on the surface. It is split into 2 × Cl (bonded to the surface's Si). Within the adsorbate 1 Cl–Cl bond opened. Within the slab 1 Si–Si bond opened.", "series": ["Core levels of the products of the adsorption of the halogens on Si(100)-(2×1), with one Cl on each dimer atom, changing the halogen", "Core levels of the products of the adsorption of chlorinating gases on Si(100)-(2×1), with one Cl on each dimer atom, changing the gas", "Core levels of the products of the adsorption of Cl2 on the Cl-ended (100) faces of Si and Ge, changing the share of Ge", "Core levels of the products of the adsorption of Cl2 on Si(100), changing how the surface is ended"], "slab": "The slab was cut from the bulk crystal, with 7 atomic layers and an H-capped back. The lowest 2 layers and their H are held. Here its cell has 56 Si, 16 H and 10 Cl in all, on 1.18 nm², which makes 0.85 of the added species per nm².", "definition": "A binding energy is the energy that takes one electron out of that atom's core shell, with the other electrons relaxed and the nuclei held, as in the main line of an X-ray photoelectron spectrum (XPS). It counts from the clean face's vacuum level, with the substrate's own lines held where they are on the clean face, as spectra are aligned in practice. A measured spectrum counts from the sample's Fermi level, and so lies several eV lower, so it's the distances between the lines here, the substrate's included, that compare with one. A shift is this line less the other, so that a positive one is a higher binding energy. Its initial-state part is the change in the depth of the shell's Kohn–Sham level without a hole, and its final-state part is the rest, which is negative where the hole is better screened. Satellites, multiplets and vibrations are left out.", "method": "Plane-wave PAW DFT in VASP 6.6.1, in r²SCAN, HSE06 and PBEsol, all on that one structure, with a cutoff of 450 eV, real-space projectors, Gaussian smearing of 0.05 eV, a shifted 2×2 mesh, and the Coulomb kernel cut off across the vacuum. The PAW files are Si_GW, H and Cl_GW. Each energy is the difference of two self-consistent total energies, with and without the hole (ΔSCF). The hole is spherical and has no spin, and the rest of the core is frozen. The runs have no spin. The electron leaves the slab. Our own classical correction turns the thin slab, with a hole in every cell, into a thick solid with one hole. It treats the hole as a charge in a layered dielectric (after Komsa and Pasquarello, Phys. Rev. Lett. 110, 095505, 2013), whose permittivity is the slab's own answer to a field in r²SCAN. With a hole the bands' fillings are held, with few or no empty bands, so VASP's warnings of too few bands and of their order are expected. The energy is minimised until a step gains under 3 meV, or for at most 16 steps (twice, if those still gain over 30), in PBEsol from the ground state's orbitals, and then in each other functional from the last one's. That aims at the state which grows out of the ground state, though where the hole pulls an empty level down, electrons can drift into it. HSE06 took one point of that mesh, plus r²SCAN's change from there to the whole mesh. Charges are Bader's, from critic2, and count the hole's own. They're only a rough guide to a shift, since a hole makes its atom's basin swell, and the border between two atoms of one element moves easily. So a species' gain of Bader electrons overstates what the hole draws from the slab, most of all where its atom is bonded to the surface. A bond here is a distance within about 0.4 Å of the sum of two covalent radii.", "scale": "The calculation gives only differences, so each functional is made to match one measured line of each element, which no shift depends on: Cl 2p3/2 at 207.39 eV in HCl gas (as given by Beach, 1985); Si 2p3/2 at 107.1 eV in SiH4 gas (our estimate from the 107.3 eV that Ozaki et al., 2016 give for Si 2p, which we take for the doublet's centre).", "known_errors": "Our lab check was on bare and ended faces of Si, Ge, diamond and SiC, small organic molecules on Si and Ge, and bare III–V faces. r²SCAN missed 31 measured shifts between two lines of one element in one sample by 0.12 eV on average, or 25% of their mean size (HSE06 by 0.12 eV and PBEsol by 0.14 eV), and by 0.6 at most, and had the right sign in 24 of the 25 of 0.2 eV or more. It missed 6 distances between lines of unlike elements by 0.17 eV on average, or 0.06% (HSE06 by 0.16 eV and PBEsol by 0.24 eV), and by 0.3 at most. In a change of those from one species or surface to another it missed by 0.23 eV, or 25% of the changes' mean size. That met our own marks. On the molecules by which we chose the PAW files, r²SCAN's shifts differed on average from those of all-electron PySCF, whose whole core relaxes, by 0.09 eV for Cl (3%; 7 molecules; 0.03 eV in the final-state part alone) and 0.18 eV for Si (7%; 6 molecules; 0.11 eV in the final-state part alone). In tests on a few insulators and semiconductors, a line moved by 0.03 eV on average and 0.16 at most with the holes twice as far apart, at the same coverage (21 holes, in PBEsol); by 0.03 eV on average and 0.10 at most with a thicker slab (9 holes, in PBEsol); by 0.01 eV on average and 0.08 at most with a finer k-mesh (15 holes, in PBEsol); by 0.03 eV on average and 0.13 at most with a cutoff of 600 eV and exact projectors (9 holes, in r²SCAN). No shift of a surface species from a free molecule was checked against measurements, and such a one also has the error of the face's vacuum level. The lines are for this coverage, and include the field of the species in the other cells. In three PBEsol tests outside metals, a quarter of the coverage moved a line by 0.14 to 0.37 eV, or 14 to 27% of the species' change to the vacuum level. A line also depends on its structure: bonds 0.02 Å shorter moved one molecule's Hf 4f by 0.22 eV.", "substrate": {"about": "Its own lines are of a hole on one atom near the clean slab's middle, which is only 6 Å under its outermost atoms, moved by their initial-state shifts to the mean of that element's atoms there.", "binding_energy_eV": {"Si 2p3/2": {"r²SCAN": 104.93, "HSE06": 105.07, "PBEsol": 105.01}}, "standard_deviation_of_those_atoms'_levels_in_r²SCAN_eV": {"Si": 0.14}, "electronic_permittivity_in_the_slab's_middle_in_r²SCAN": 11.4, "change_of_the_vacuum_level_from_the_clean_face's_in_r²SCAN_eV": -0.06}, "lines": [{"line": "Cl 2p3/2", "atom": "Cl1", "which_is": "Cl, bonded to Si of the surface", "atoms_like_it_with_itself": 1, "bond_lengths_ang": {"surface Si": [2.08]}, "height_over_the_clean_face's_outermost_heavy_atom_ang": 0.2, "binding_energy_eV": {"r²SCAN": 204.41, "HSE06": 204.43, "PBEsol": 204.36}, "shifts": [{"from": "free Cl2's Cl bonded to Cl", "eV": {"r²SCAN": -3.51, "HSE06": -3.46, "PBEsol": -3.55}, "initial-state_part_in_r²SCAN_eV": -0.88, "final-state_part_in_r²SCAN_eV": -2.63}], "in_r²SCAN": {"bader_charge_without_and_with_the_hole_e": [-0.71, -0.02], "species'_gain_of_bader_electrons_with_the_hole": 0.3, "correction_for_the_hole's_images_already_included_eV": 2.63}}, {"line": "Cl 2p3/2", "atom": "Cl2", "which_is": "Cl, bonded to Si of the surface", "atoms_like_it_with_itself": 1, "bond_lengths_ang": {"surface Si": [2.07]}, "height_over_the_clean_face's_outermost_heavy_atom_ang": -0.5, "binding_energy_eV": {"r²SCAN": 204.94, "HSE06": 204.95, "PBEsol": 204.84}, "shifts": [{"from": "free Cl2's Cl bonded to Cl", "eV": {"r²SCAN": -2.98, "HSE06": -2.94, "PBEsol": -3.07}, "initial-state_part_in_r²SCAN_eV": -0.22, "final-state_part_in_r²SCAN_eV": -2.76}], "in_r²SCAN": {"bader_charge_without_and_with_the_hole_e": [-0.73, -0.05], "species'_gain_of_bader_electrons_with_the_hole": 0.3, "correction_for_the_hole's_images_already_included_eV": 2.54}}, {"line": "Si 2p3/2", "atom": "Si3", "which_is": "surface Si bonded to Cl and 2 Si, and to Cl of the species", "atoms_like_it_with_itself": 1, "bond_lengths_ang": {"Cl": [2.04], "Si": [2.32, 2.34], "species Cl": [2.07]}, "height_over_the_clean_face's_outermost_heavy_atom_ang": -2.0, "binding_energy_eV": {"r²SCAN": 106.65, "HSE06": 106.79, "PBEsol": 106.54}, "shifts": [{"from": "the substrate's own line", "eV": {"r²SCAN": 1.72, "HSE06": 1.72, "PBEsol": 1.54}, "initial-state_part_in_r²SCAN_eV": 1.28, "final-state_part_in_r²SCAN_eV": 0.44}], "in_r²SCAN": {"bader_charge_without_and_with_the_hole_e": [1.23, 0.33], "correction_for_the_hole's_images_already_included_eV": 2.45}}, {"line": "Si 2p3/2", "atom": "Si4", "which_is": "surface Si bonded to Cl and 2 Si, and to Cl of the species", "atoms_like_it_with_itself": 1, "bond_lengths_ang": {"Cl": [2.13], "Si": [2.39, 2.44], "species Cl": [2.08]}, "height_over_the_clean_face's_outermost_heavy_atom_ang": -1.6, "binding_energy_eV": {"r²SCAN": 106.97, "HSE06": 107.18, "PBEsol": 106.85}, "shifts": [{"from": "the substrate's own line", "eV": {"r²SCAN": 2.04, "HSE06": 2.11, "PBEsol": 1.84}, "initial-state_part_in_r²SCAN_eV": 1.83, "final-state_part_in_r²SCAN_eV": 0.21}], "in_r²SCAN": {"bader_charge_without_and_with_the_hole_e": [1.33, 0.41], "correction_for_the_hole's_images_already_included_eV": 2.44}}], "agreement_of_the_functionals": {"shifts_whose_sign_they_agree_on": 4, "shifts_whose_sign_they_disagree_on": 0, "their_mean_span": "0.17 eV, or 7% of the shifts' mean size"}, "clean_face's_top_atoms'_binding_energies_in_r²SCAN_eV": ["Cl bonded to Si, 0.0 Å deep: 204.56", "Si bonded to Cl and 3 Si, 1.9 Å deep: 105.80", "Si bonded to 4 Si, 3.2 Å deep: 104.85"], "structure": {"about": "In Å, with z along the outward normal. The atoms with lines are numbered, and the rest of the species and the slab's nearest atoms follow.", "cell_ang": [[10.872, 0.0, 0.0], [0.0, 10.872, 0.0], [0.0, 0.0, 22.0]], "atoms": ["Cl1 0.00 0.00 0.00", "Cl2 -0.82 2.80 -0.74", "Si3 -2.15 3.51 -2.16", "Si4 0.76 0.62 -1.83", "Cl -3.45 4.54 -0.97", "Cl 2.77 0.51 -1.14", "Si -0.84 4.89 -3.48", "Si -3.50 2.02 -3.36", "Si 1.73 2.25 -3.29", "Si -0.79 -0.62 -3.24", "Cl -2.48 -2.17 -0.18"]}, "run_times": ["the ground state of a slab in VASP, in PBEsol and then r²SCAN, with its answer to a field (82 atoms): 398 s on 16 vCPUs (AMD EPYC).", "the ground state of a slab in VASP, in PBEsol and then r²SCAN and then HSE06 (82 atoms): 547 s on 16 vCPUs (AMD EPYC).", "a core hole of a slab in VASP, in PBEsol and then r²SCAN, 4 runs (82 atoms): 220 to 362 s each on 16 vCPUs (AMD EPYC).", "a core hole of a slab in VASP, in PBEsol and then r²SCAN and then HSE06, 4 runs (82 atoms): 357 to 547 s each on 16 vCPUs (AMD EPYC)."]}